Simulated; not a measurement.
{"conductor": "NiAl (CsCl type)", "boundary": "Σ5 (310)[001] symmetric tilt boundary", "disorientation_deg": 36.9, "guest": "F as an interstitial", "series": ["The resistance that guests add to the Σ5 (310)[001] symmetric tilt boundary of NiAl (CsCl type)", "The resistance that F adds to conductors' grain boundaries"], "method": "Landauer transmission at zero bias between two semi-infinite perfect crystals, from plane-wave PAW DFT in our DFT code, in r²SCAN, PBEsol and LAK (the meta-GGA of Lebeda, Aschebrock and Kümmel), all on one structure. The junction's potential comes from a slab of 111 atoms, with about 15 Å or more of each crystal, k-points that span 38 Å or more, a Gaussian smearing of 0.1 eV and no search for lower electronic states. The program then solved that slab again with Fermi–Dirac occupations at 300 K, on k-points that it chose for an error of 1% in the resistance (384 inequivalent ones in r²SCAN, where the table of runs counts the first run's). Each crystal's potential comes from a bulk run of its own. The plane waves fade out smoothly around 570 eV in r²SCAN, 510 eV in PBEsol and 570 eV in LAK. The conductance per area, G, is averaged over the electrons' energies at 300 K, with the atoms at rest, and is summed over 754 inequivalent k-points in r²SCAN, which the program refined. With G₁ and G₂ the perfect crystals' ballistic conductances, the specific resistance is 1/G − (1/G₁ + 1/G₂)/2, a formula that takes the arriving electrons' directions to be randomised. 1 fΩ m² is 10⁻¹⁵ Ω m². Those sizes and methods are of the cell with 3.86 guests per nm². The clean boundary has the same cutoffs, in its own repeat.", "structure_found_by": "The clean boundary is flat, ordered and at 0 K. 664 trials on interatomic potentials, ranked by the learned potential PET-MAD, proposed its forms, at the crystal's own composition. r²SCAN relaxed the best in a periodic bicrystal, whose boundaries are about 13 Å apart, and this is the lowest that ended soundly, or the simplest that ties with it. It was then set between two perfect crystals at r²SCAN's lattice, which were held at the offset of that bicrystal's grains, and r²SCAN relaxed the 19 Å between them again, in a slab with about 7 Å or more of each. At 1.29 guests per nm², a learned potential proposed the guest's sites, r²SCAN relaxed 8 of them, and the lowest sound one was taken. Each denser cell starts from that site in a smaller repeat, with no new search, so it needn't be the lowest form at its coverage, and whether it would form wasn't calculated. Every cell was relaxed as a bicrystal with guests at one of its two boundaries, whose grains could part and slide, and then between perfect crystals as the clean one was. The guests are an ordered array, and not a random one. The dilute guest had no moment over 0.1 μB, so no cell has spin.", "tests": "On 15 ordered grain boundaries in 11 conductors, 25 Å of each crystal in the slab changed the resistance by at most 0.5%. Relaxing a region about 10 Å thicker around each of those boundaries changed its resistance by at most 2%. As a second code, SIESTA with TBtrans repeated 200 of our smaller ordered boundaries in PBEsol, on the same structures and by the same formula. Of those, 95 had a guest, and 183 were drawn at random. It gave no result on 2 more. Our DFT code's whole resistance differed from SIESTA's by a median 1.3%, and by at most 20%. In seven null tests, in which the guest was the host's own atom in a shaken supercell, the resistance came within 1.5% of the clean boundary's, and our margin for a real change is twice that. Without the refined run, what the guests add in the main method moved by a median 0.2% of the clean boundary's resistance, and by at most 3%, in 51 cells of 19 cases. A null test at copper's coherent twin was then 3.6% off, so without that run the margin is 7% at a boundary that reflects under a tenth.", "lab_check": "We found no usable measurement of what a known amount of an impurity adds to a boundary's resistance. On elemental metals' clean boundaries this method missed its lab check, as in earlier studies, since real polycrystals resisted up to several times as much.", "the_dilute_site": {"about": "In r²SCAN, PBEsol and RPBE, on r²SCAN's structures, scaled to each method's lattice, at a fixed length and at 0 K. A negative energy favours the boundary over the guest's lowest such site in the bulk. In 20 tests, twice the area moved such an energy by about 0.04 eV on average (3 to 6% of the mean size), and by 0.2 eV at most. The lab check above isn't of these energies.", "sort": "an added atom", "distance_from_the_boundary's_plane_A": 0.0, "segregation_energy_eV": {"r²SCAN": -2.26, "PBEsol": -2.17, "RPBE": -2.04}}, "by_coverage": [{"guests_per_nm2": 1.29, "guests'_spacing_along_their_rows_and_between_those_A": [8.6, 9.0], "results": {"r²SCAN": {"specific_resistance_fOhm_m2": 0.665, "conductance_per_fOhm_m2": 0.601, "perfect_crystal's_ballistic_conductance_per_fOhm_m2": 1.0, "percent_of_channels_reflected": 40.0, "program's_estimate_of_the_k_sum's_error_in_the_conductance_percent": 0.9}, "PBEsol": {"specific_resistance_fOhm_m2": 0.639, "conductance_per_fOhm_m2": 0.6126, "perfect_crystal's_ballistic_conductance_per_fOhm_m2": 1.01, "percent_of_channels_reflected": 39.1, "program's_estimate_of_the_k_sum's_error_in_the_conductance_percent": 0.9}, "LAK": {"specific_resistance_fOhm_m2": 0.693, "conductance_per_fOhm_m2": 0.5899, "perfect_crystal's_ballistic_conductance_per_fOhm_m2": 0.998, "percent_of_channels_reflected": 40.9, "program's_estimate_of_the_k_sum's_error_in_the_conductance_percent": 0.8}}, "clean_boundary's_specific_resistance_fOhm_m2": {"r²SCAN": 0.575, "PBEsol": 0.556, "LAK": 0.594}, "added_resistance_fOhm_m2": {"r²SCAN": 0.09, "PBEsol": 0.083, "LAK": 0.099}, "added_as_percent_of_the_clean": {"r²SCAN": 16, "PBEsol": 15, "LAK": 17}, "agreement": "All 3 methods with a value have it raise the resistance, by 15% to 17%.", "in_r²SCAN": {"guest's_neighbours_within_1.25_times_its_shortest_bonds_A": {"Al": [1.86, 1.87, 1.88]}, "widening_over_the_clean_boundary_A": 0.09, "grains'_slide_from_the_start_A": 0.0, "largest_change_in_a_distance_under_3.5_A_from_the_start_A": 0.02, "guest's_Bader_charge_e": "left out, as the program doubted its basins"}}, {"guests_per_nm2": 3.86, "guests'_spacing_along_their_rows_and_between_those_A": [2.9, 9.0], "doubts": ["Some of these results are doubtful; see the notes after them."], "results": {"r²SCAN": {"specific_resistance_fOhm_m2": 1.14, "conductance_per_fOhm_m2": 0.4662, "perfect_crystal's_ballistic_conductance_per_fOhm_m2": 0.999, "percent_of_channels_reflected": 53.4, "program's_estimate_of_the_k_sum's_error_in_the_conductance_percent": 0.7}, "PBEsol": {"specific_resistance_fOhm_m2": 1.11, "conductance_per_fOhm_m2": 0.4756, "perfect_crystal's_ballistic_conductance_per_fOhm_m2": 1.0, "percent_of_channels_reflected": 52.7, "program's_estimate_of_the_k_sum's_error_in_the_conductance_percent": 0.7}, "LAK": {"specific_resistance_fOhm_m2": 1.19, "conductance_per_fOhm_m2": 0.4567, "perfect_crystal's_ballistic_conductance_per_fOhm_m2": 0.996, "percent_of_channels_reflected": 54.2, "program's_estimate_of_the_k_sum's_error_in_the_conductance_percent": 0.6}}, "clean_boundary's_specific_resistance_fOhm_m2": {"r²SCAN": 0.575, "PBEsol": 0.556, "LAK": 0.594}, "added_resistance_fOhm_m2": {"r²SCAN": 0.57, "PBEsol": 0.551, "LAK": 0.592}, "added_as_percent_of_the_clean": {"r²SCAN": 99, "PBEsol": 99, "LAK": 100}, "agreement": "All 3 methods with a value have it raise the resistance, by 99% to 100%.", "in_r²SCAN": {"guest's_neighbours_within_1.25_times_its_shortest_bonds_A": {"Al": [1.88, 1.92, 1.94]}, "widening_over_the_clean_boundary_A": 0.35, "grains'_slide_from_the_start_A": 0.63, "largest_change_in_a_distance_under_3.5_A_from_the_start_A": 0.69, "guest's_Bader_charge_e": "left out, as the program doubted its basins"}, "notes_on_the_results": {"doubts": ["From its start at the searched site the grains slid by 0.6 Å, and neighbours' distances changed by up to 0.7 Å. So the boundary has changed its form, and the added resistance includes that."]}}], "the_boundary": {"about": "In r²SCAN, for the clean boundary in the periodic bicrystal. A bond joins unlike atoms within 3.1 Å. An atom is disturbed if its neighbours lie, as a root mean square, over a tenth of the shortest bond from their places in either grain.", "lattice_constants_A": [2.864, 2.864, 2.864], "energy_J_m2": 1.22, "excess_volume_A3_per_A2": 0.39, "repeat's_area_A2": 25.9, "the_boundary's_plane_is": "a mirror", "disturbed_atoms_per_nm2": 38.6, "net_bonds_missing_per_nm2": 15.4, "shortest_distances_A": {"bicrystal": {"Al–Al": 2.55, "Al–Ni": 2.41, "Ni–Ni": 2.36}, "bulk": {"Al–Al": 2.86, "Al–Ni": 2.48, "Ni–Ni": 2.86}}}, "structure_at_3.86_guests_per_nm2": {"guest's_place_among_the_atoms_between_counted_from_0": 20, "repeat_in_the_plane_A": [[2.8638, 0.0, 0.0], [0.0, 9.056, 0.0]], "lower_crystal": {"fills_the_heights_below_A": 3.356, "vectors_A": [[2.8638, 0.0, 0.0], [0.0, 9.056, 0.0], [0.0, -2.7168, 0.9056]], "atoms_A": [["Ni", 0.001, 5.457, 4.714], ["Al", 1.433, 4.551, 6.526]]}, "atoms_between_A": [["Al", 1.433, 3.627, 3.828], ["Ni", 0.001, 8.181, 3.775], ["Al", 1.433, 0.928, 4.726], ["Ni", 0.001, 5.456, 4.692], ["Al", 1.433, 7.291, 5.58], ["Ni", 0.001, 2.7, 5.685], ["Al", 1.433, 4.545, 6.5], ["Ni", 0.001, 0.021, 6.545], ["Ni", 0.001, 6.41, 7.344], ["Al", 1.433, 1.78, 7.53], ["Ni", 0.001, 3.613, 8.29], ["Al", 1.433, 8.186, 8.363], ["Al", 1.433, 5.513, 9.109], ["Ni", 0.001, 0.827, 9.461], ["Ni", 0.001, 7.312, 10.18], ["Al", 1.433, 2.733, 10.197], ["Ni", 0.001, 4.628, 10.726], ["Al", 1.433, -0.014, 11.451], ["Al", 1.433, 6.353, 11.855], ["Ni", 0.001, 1.887, 11.967], ["F", 1.433, 4.822, 13.053], ["Ni", 0.001, 7.784, 13.32], ["Al", 1.433, 2.984, 13.595], ["Ni", 0.001, 1.235, 14.493], ["Al", 1.433, 5.858, 14.626], ["Al", 1.433, 8.468, 15.296], ["Ni", 0.001, 3.912, 15.554], ["Al", 1.433, 2.092, 16.322], ["Ni", 0.001, 6.65, 16.365], ["Ni", 0.001, 0.268, 17.146], ["Al", 1.433, 4.835, 17.3], ["Ni", 0.002, 3.0, 18.152], ["Al", 1.433, 7.557, 18.15], ["Al", 1.433, 1.175, 19.014], ["Ni", 0.002, 5.752, 19.091], ["Al", 1.433, 3.917, 19.966], ["Ni", 0.001, 8.443, 19.966], ["Al", 1.433, 6.643, 20.885], ["Ni", 0.002, 2.094, 20.823], ["Al", 1.433, 0.3, 21.767], ["Ni", 0.002, 4.822, 21.777], ["Al", 1.433, 3.002, 22.664], ["Ni", 0.002, 7.543, 22.696]], "upper_crystal": {"fills_the_heights_above_A": 23.13, "vectors_A": [[-2.8638, 0.0, 0.0], [0.0, -9.056, 0.0], [0.0, 2.7168, 0.9056]], "atoms_A": [["Ni", 2.865, 3.011, 18.149], ["Al", 1.433, 3.917, 19.96]]}}, "run_times": ["r²SCAN relaxation between two leads, in our DFT code, 3 runs (74 to 217 atoms): 13 to 35 s each on one H200.", "r²SCAN relaxation of a bicrystal and its third vector, in our DFT code, 2 runs (168 to 169 atoms): 12 to 17 s each on one H200.", "r²SCAN transmission in our DFT code, 3 runs (110 to 325 atoms): 133 to 3,668 s each on one H200.", "PBEsol transmission in our DFT code, 3 runs (110 to 325 atoms): 103 to 2,780 s each on one H200.", "LAK transmission in our DFT code, 3 runs (110 to 325 atoms): 125 to 4,125 s each on one H200.", "r²SCAN relaxation of a bicrystal and its third vector, in our DFT code, 2 runs (56 to 57 atoms): 30 to 104 s each on 16 vCPUs (AMD EPYC)."]}